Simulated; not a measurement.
{"formula": "CdBeSe2", "space_group": "Pmc2_1", "property": "spin–orbit splittings at the band edges", "method": {"name": "r²SCAN with spin–orbit coupling", "program": "dft", "known_error": "In our tests on 11 semiconductors with no atom heavier than tellurium, r²SCAN's split-off energies were typically 5% under the measured ones (in Carrier and Wei, arXiv:cond-mat/0403409), while its gaps are usually too narrow, and its spin splittings have had only one test against measurement (Sakano et al., arXiv:1205.3005)."}, "notes": ["The bands, and so the gap, were made self-consistent with spin–orbit coupling, with no atom moved.", "The remaining notes are on the crystal's structure and ground state.", "The gap in r²SCAN is typically 20 to 30% too narrow, by our tests."], "values": {"r²SCAN_gap_without_the_coupling_eV": 2.06, "r²SCAN_gap_with_the_coupling_eV": 2.01, "valence_top_at": "Γ", "conduction_bottom_at": "Γ", "valence_spin_splitting_meV": 0, "valence_spin_splitting_coefficient_α_eV_Å": 0.16, "conduction_spin_splitting_meV": 0, "conduction_spin_splitting_coefficient_α_eV_Å": 0.05}, "structure": {"cell": {"a": 3.898, "b": 7.02, "c": 6.548}, "sites": [["Cd", "2a", 0, 0.1741, 0], ["Be", "2b", 0.5, 0.3448, 0.4937], ["Se", "2a", 0, 0.1921, 0.4025], ["Se", "2b", 0.5, 0.3738, 0.8363]], "relaxed_in": "r²SCAN", "starting_structure": "a calculated one from the Alexandria database"}, "ground_state": {"method": "r²SCAN", "program": "dft", "energy_above_hull_meV_per_atom": 53, "magnetic_order": "none"}, "notes_on_the_results": {"notes": ["Without the coupling, neither edge is a threefold level that lies clear of the other bands, so no split-off energy is given.", "Spins at the valence edge: the band's two branches lie within 1 meV of each other. Near Γ they part by 2αk, with a linear coefficient α of 0.16 eV Å along [1 0 0] and next to nothing across it. The spins keep mostly to one axis, along [0 1 0]. Their component along it makes up 100% of their squared length, with each direction of k weighted by its splitting squared. Rashba's pattern makes up 53% of the spins' squared length, with the same weights.", "Spins at the conduction edge: the band's two branches lie within 1 meV of each other. Near Γ they part by 2αk, with a linear coefficient α of 0.05 eV Å along [1 0 0], under 0.05 along [0 1 0], and next to nothing at right angles to both. The spins circle round the point at right angles to k, in Rashba's pattern. Their component along any one axis makes up at most 77% of their squared length, with each direction of k weighted by its splitting squared. Rashba's pattern makes up 92% of the spins' squared length, with the same weights."]}, "run_times": {"this_property": ["r²SCAN+SOC single point with band energies (8 atoms, 54 k-points, with a search for the band edges over many further k-points): 32 s on 16 vCPUs (AMD EPYC)."]}}